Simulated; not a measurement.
{"formula": "K2ThW3O12", "space_group": "R-3m", "property": "spin–orbit splittings at the band edges", "method": {"name": "r²SCAN with spin–orbit coupling", "program": "dft", "known_error": "In our tests on 11 semiconductors with no atom heavier than tellurium, r²SCAN's split-off energies were typically 5% under the measured ones (in Carrier and Wei, arXiv:cond-mat/0403409), while its gaps are usually too narrow, and its spin splittings have had only one test against measurement (Sakano et al., arXiv:1205.3005)."}, "notes": ["The bands, and so the gap, were made self-consistent with spin–orbit coupling, with no atom moved.", "The crystal has an inversion, which with time reversal keeps every level twofold, so no band's spins are split.", "Coordinates of k are in the reciprocal axes of the conventional cell.", "The remaining notes are on the crystal's structure and ground state.", "The gap in r²SCAN is typically 20 to 30% too narrow, by our tests.", "With spin–orbit coupling a gap in r²SCAN is usually too narrow, so it needn't be nearer the real one than the gap without."], "values": {"r²SCAN_gap_without_the_coupling_eV": 2.73, "r²SCAN_gap_with_the_coupling_eV": 2.39, "valence_top_at": "zone-boundary point k = (0, 0, 1.5)", "conduction_bottom_at": "zone-boundary point k = (0, 0, 1.5)", "valence_spin_splitting_meV": 0, "valence_spin_splitting_coefficient_α_eV_Å": 0, "conduction_spin_splitting_meV": 0, "conduction_spin_splitting_coefficient_α_eV_Å": 0}, "structure": {"cell": {"a": 7.412, "c": 18.886}, "sites": [["K", "6c", 0, 0, 0.3428], ["Th", "3a", 0, 0, 0], ["W", "9d", 0.5, 0, 0.5], ["O", "18h", 0.1199, 0.8801, 0.175], ["O", "18h", 0.1502, 0.8498, 0.9328]], "relaxed_in": "r²SCAN", "starting_structure": "a guess, made by putting other elements into a known structure and scaling its cell"}, "ground_state": {"method": "r²SCAN", "program": "dft", "energy_above_hull_meV_per_atom": 93, "magnetic_order": "none"}, "notes_on_the_results": {"notes": ["Without the coupling, neither edge is a threefold level that lies clear of the other bands, so no split-off energy is given."]}, "run_times": {"this_property": ["r²SCAN+SOC single point with band energies (18 atoms, 3×3×3 k-mesh, with a search for the band edges over many further k-points): 14 s on 16 vCPUs (Intel Xeon)."]}}